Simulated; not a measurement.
{"material": "amorphous Sb₃₂As₁₃Te₅₅", "nominal_atomic_percent": {"As": 13.0, "Sb": 32.0, "Te": 55.0}, "how_its_cells_were_made": "A learned potential (a NEP) cooled 6 melts of about 100 atoms (starting temperature 1200 K) at 0.7 to 6.3 K/ps, under 0.3 GPa, and another, PET-MAD, annealed them. VASP, in r²SCAN+rVV10 without spin, then relaxed each glass's atoms and volume at 0 K. The melts were cooled under a load, which was chosen to bring six trial glasses near their measured densities. So fast a quench leaves more disorder than a real glass has, and the composition may really crystallise or unmix.", "remarks": ["Some of these results are doubtful; see the notes after them."], "cells": 5, "density": {"method": "The volume that VASP's r²SCAN+rVV10 gave after the learned potential's quench.", "known_error": "It was about 4% under the measured density in 32 chalcogenide glasses and films.", "g_per_cm3": 5.77}, "thermal_conductivity": {"method": "Calculated by the harmonic theory of Allen and Feldman, in r²SCAN+rVV10 without spin, by our plane-wave PAW DFT code. That relaxed each cell's atoms again at its volume, to 0.003 eV/Å, and found its force constants by perturbation theory, at 300 eV and Γ. They were interpolated to 4×4×4 wavevectors, with the long-ranged forces of the Born charges. Those forces are left out in cells 1, 4 and 5, where the filled and empty levels at that k-point, which may be a defect's, lie within 0.5 eV, and the levels there are smeared by 0.05 eV. A mode's diffusivity sums its couplings to the others by the heat flux, and we gave that sum's delta function a Gaussian's standard deviation of 0.27 to 0.28 meV, which is four spacings of the lower half of the modes. The modes have Bose–Einstein statistics, and the structure is frozen at every temperature. Anharmonicity, the long free paths of sound waves, any electrons' heat and a film's interfaces are left out.", "known_error": "It usually reads low, and it failed its check on changes. For about 35 chalcogenide glasses and films at room temperature, it gave a median of about 0.75 of the measured value, and 0.6 to 1.15 for eight in ten. Most bulk selenides read about 0.7, as did Ge₂Sb₂Te₅, the best-measured film, while one laboratory's films and two Te-rich glasses mostly read high. It followed the changes among bulk Ge–Ga–Se glasses, but among like tellurides it did worse than assuming none. Other temperatures are unchecked, and many such glasses soften or crystallise below 600 K.", "numerical_tests": "In tests on about ten chalcogenide cells, another k-point moved the value at 300 K by up to 4%, and the recommended 500 eV by about 1% at most. Leaving out the Born charges' forces lowered it by 2 to 6%. VASP's force constants, with our own sum, gave 7% more in one cell. Twice the atoms moved GeSe₂'s by −1 ± 3%.", "cautions": ["Some of these results are doubtful; see the notes after them."], "at_300_k_w_per_m_k": 0.161, "its_standard_error_over_the_cells": 0.008, "by_cell_at_300_k_w_per_m_k": {"1": 0.173, "2": 0.133, "3": 0.163, "4": 0.181, "5": 0.156}, "thermal_diffusivity_at_300_k_mm2_per_s": 0.136, "by_temperature_w_per_m_k": {"100 K": 0.151, "150 K": 0.157, "200 K": 0.16, "250 K": 0.161, "300 K": 0.161, "400 K": 0.162, "500 K": 0.162, "600 K": 0.162}, "notes_on_the_results": {"cautions": ["In cells 1, 3, 4 and 5, some interpolated modes away from Γ are imaginary, and are left out.", "In cells 1 and 5, halving or doubling the Gaussian changes the value at 300 K by 11 to 12%.", "In cells 1 and 5, halving or doubling the Gaussian changes the value at 100 K by 12 to 13%."]}}, "minimum_thermal_conductivity": {"method": "Cahill and Pohl's formula, for comparison, with the speeds of sound from Voigt's averages of VASP's r²SCAN+rVV10 elastic constants. For those a learned potential proposed how the ions follow a strain.", "known_error": "It reads high. For about 35 chalcogenides, the value at 300 K was a median 1.3 times the measured one, and 1.1 to 2.1 for eight in ten. Such cells' Young's moduli average about 14% under the measured ones, so the speeds are probably a little low.", "longitudinal_and_transverse_speeds_km_per_s": [2.23, 1.17], "at_300_k_w_per_m_k": 0.24, "at_high_temperature_w_per_m_k": 0.24}, "thermodynamics": {"method": "Our harmonic sums over the same r²SCAN+rVV10 modes of our DFT code, at constant volume.", "known_error": "They weren't checked against measurements. They leave out anharmonicity, expansion, the glass transition and the configurational entropy.", "heat_capacity_j_per_g_k": {"100 K": 0.174, "150 K": 0.192, "200 K": 0.199, "250 K": 0.203, "300 K": 0.205, "400 K": 0.207, "500 K": 0.208, "600 K": 0.208}, "vibrational_entropy_at_300_k_j_per_k_and_mole_of_atoms": 49.7, "zero_point_energy_mev_per_atom": 17.8}, "vibrations": {"method": "Our sums over the same harmonic r²SCAN+rVV10 modes and Allen–Feldman diffusivities of our DFT code, with the cells pooled. A participation ratio is 1 where all atoms share a mode's energy equally.", "known_error": "They weren't checked against measurements. In four cells of various glasses, VASP's wavenumbers agreed within about 5 cm⁻¹ (root mean square). So small a cell describes the lowest band poorly, and overstates a localised mode's participation ratio.", "columns": ["per cent of the modes", "their mean diffusivity in mm²/s", "per cent of the conductivity at 300 K", "their mean participation ratio at Γ", "per cent of the infrared intensity at Γ, by the Born charges of cells 2 and 3"], "by_wavenumber_per_cm": {"0 to 20": [3.8, 0.524, 14.8, 0.41, 1.0], "20 to 40": [13.1, 0.272, 26.7, 0.49, 6.1], "40 to 60": [16.6, 0.193, 23.9, 0.5, 9.2], "60 to 80": [14.7, 0.142, 15.6, 0.44, 12.9], "80 to 100": [10.2, 0.093, 7.0, 0.33, 14.7], "100 to 120": [7.4, 0.064, 3.5, 0.21, 16.9], "120 to 140": [7.4, 0.059, 3.2, 0.2, 18.6], "140 to 160": [10.8, 0.047, 3.7, 0.22, 11.1], "160 to 180": [8.4, 0.025, 1.5, 0.14, 6.0], "180 to 200": [4.3, 0.007, 0.2, 0.05, 2.4], "200 to 220": [2.6, 0.004, 0.1, 0.04, 0.9], "220 to 240": [0.8, 0.001, 0.0, 0.03, 0.3]}}, "notes_on_the_results": {"remarks": ["3 of the 6 melts showed Bragg peaks at first, and ended amorphous only when cooled again, faster.", "1 of the 6 melts ended with crystallites or stacked layers, and is left out."]}, "run_times": ["r²SCAN+rVV10 relaxation, perturbation theory and Allen–Feldman sums in our DFT code, 3 runs (98 to 102 atoms): 1,126 to 3,327 s each on 16 vCPUs (AMD EPYC).", "r²SCAN+rVV10 relaxation, perturbation theory with a field and Allen–Feldman sums in our DFT code, 2 runs (102 atoms): 3,146 to 3,320 s each on 16 vCPUs (AMD EPYC)."]}